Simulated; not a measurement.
{"formula": "Cd(NH3)2S", "space_group": "C2/c", "property": "relaxed structure and formation energy", "method": {"name": "r²SCAN+rVV10", "program": "dft", "known_error": "On molecular and organic crystals with hydrogen in our tests, none with a Hubbard U, it put 14 formation energies 0.1 eV per atom below their measured enthalpies, and made volumes 5% too small, on average. Its competing phases and elements may have used any of our builds. Put on one zero, their energies agreed within 0.13 meV per atom in nine of ten, but about one magnetic run in fifty ended in another state."}, "notes": ["The hull is built from a list of measured and predicted phases of these elements, in the same method. Most of those were relaxed by a learned potential and then loosely by DFT, which in a few left the potential's cell as it was.", "The formation energy leaves out zero-point energy, which matters with so much hydrogen, and in our tests those of compounds rich in N–H bonds lay 0.06 to 0.19 eV per atom below their measured enthalpies.", "A label such as H1 counts that element's sites, in the structure's order.", "Our list of phases has no other structure of this formula, so none was compared.", "The gap in r²SCAN+rVV10 is typically 20 to 30% too narrow, by our tests."], "structure": {"cell": {"a": 10.157, "b": 7.059, "c": 5.67, "beta": 81.79}, "sites": [["Cd", "4e", 0, 0.1641, 0.25], ["N", "8f", 0.1694, 0.387, 0.1828], ["H", "8f", 0.1269, 0.4818, 0.7152], ["H", "8f", 0.2031, 0.3841, 0.0058], ["H", "8f", 0.2476, 0.1253, 0.7343], ["S", "4e", 0, 0.8131, 0.25]], "relaxed_in": "r²SCAN+rVV10", "before_relaxation": {"source": "a calculated one from the Alexandria database", "space_group": "C2/c", "cell": {"a": 10.473, "b": 7.142, "c": 6.008, "beta": 93.41}, "sites": [["Cd", "4e", 0, 0.1514, 0.25], ["N", "8f", 0.1611, 0.3692, 0.1977], ["H", "8f", 0.129, 0.4962, 0.7211], ["H", "8f", 0.1602, 0.349, 0.0284], ["H", "8f", 0.2456, 0.1435, 0.7384], ["S", "4e", 0, 0.8066, 0.25]]}}, "values": {"formation_energy_eV_per_atom": -0.411, "energy_above_hull_meV_per_atom": 38, "cohesive_energy_eV_per_atom": 3.21, "band_gap_eV": 2.24, "gap_is_direct": false, "least_direct_gap_eV": 2.82, "density_g_per_cm3": 2.95, "volume_Å3_per_atom": 10.06, "magnetic_order": "none", "dimensions_of_bonding": 1, "is_polar": false, "nearest_neighbours_Å": {"N–H": 1.01, "Cd–N": 2.32, "H–S": 2.44}, "neighbours": {"Cd": "2 N at 2.32 Å and 3 S (1 at 2.48 and 2 at 2.84 Å) [distorted CdN₂S₃ trigonal bipyramid]", "N": "3 H (1 at 1.01 and 2 at 1.03 Å) and 1 Cd at 2.32 Å", "H1": "1 N at 1.03 Å, facing 1 S at 2.44 Å (N–H···S 171°)", "H2": "1 N at 1.01 Å, facing 1 N at 2.47 Å (N–H···N 122°)", "H3": "1 N at 1.03 Å, facing 1 S at 2.54 Å (N–H···S 151°)", "S": "2 H at 2.44 Å (bonded to other atoms) and 3 Cd (1 at 2.48 and 2 at 2.84 Å)"}, "shortest_distances_of_other_pairs_Å": {"Cd–Cd": 3.66}, "lowest_mixture_of_other_formulas": [{"formula": "NH3", "space_group": "P2_13", "share_of_atoms": 0.8, "formation_energy_eV_per_atom": -0.365, "structure_is_from": "the Materials Project"}, {"formula": "CdS", "space_group": "P6_3mc", "share_of_atoms": 0.2, "formation_energy_eV_per_atom": -0.786, "structure_is_from": "the Materials Project"}], "energy_above_that_mixture_meV_per_atom": 38}, "notes_on_the_results": {"notes": ["DFT reaches this structure both by itself and after a learned potential has taken the relaxation's first steps. No distortion of lower symmetry was looked for, except any that an order of spins or orbitals brings, so the crystal may be unstable against one.", "Through its 2 N and 3 S, Cd shares edges with 2 Cd, and corners with 2 Cd (Cd–S–Cd 174°).", "The strongest bonds, judged by their lengths, form chains, and the shortest contact between those is H–H at 2.04 Å. Between atoms other than H it is N–N at 3.12 Å.", "The formation energy is relative to hcp Cd, N₂ molecules, H₂ molecules and orthorhombic S₈.", "No moments survive from a start with parallel spins.", "The band gap is indirect, from a point near k = (0.44, 0.5, 0.46) to Γ. The least direct gap lies at Γ. Here k is in the reciprocal axes of the conventional cell."]}, "run_times": {"relaxation_and_ground_state": ["The learned potential PET-MAD, first guess at the structure, which DFT may not use (20 atoms): 26 s on 4 vCPUs (Intel Xeon).", "r²SCAN+rVV10 single point, 2 runs (20 atoms, 48 k-points, spin-polarised): 8 s each on 16 vCPUs (Intel Xeon).", "r²SCAN+rVV10 relaxation, 5 runs (20 atoms): from 6 s (48 k-points, 2 steps) to 23 s (48 k-points, 13 steps) on 16 vCPUs (Intel Xeon), summing to 72 s.", "r²SCAN+rVV10 single point with band energies (20 atoms, 48 k-points, bands at 89 k-points): 8 s on 16 vCPUs (Intel Xeon).", "r²SCAN+rVV10 single point with band energies, 2 runs (20 atoms, 48 k-points): 12 s (bands at 15 k-points) and 15 s (bands at 12 k-points) on 4 vCPUs (Intel Xeon).", "Together these used 29 vCPU-minutes."]}}